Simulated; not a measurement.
{"formula": "HfZr3N4", "space_group": "Pm-3m", "property": "surface energy and work function", "of": {"face": "(1 0 0)", "terminations": ["Zr2N2, with HfZrN2 at 2.29 Å beneath it as cut", "HfZrN2, with Zr2N2 at 2.29 Å beneath it as cut"]}, "method": {"name": "r²SCAN on a slab", "program": "dft", "known_error": "In our r²SCAN tests, work functions were 0.2 eV too low on average and up to 0.7 (37 faces of 16 crystals), and five elements' mean surface energies within 21% of measurement; compounds' are untested."}, "notes": ["The surface stress is rough: in our test on one face of a metal, it went from 0.8 to 1.9 N/m with the mesh and the thickness.", "The cut breaks 19.1 Hf–Zr (3.23 Å), 19.1 Zr–Zr (3.23 Å), 14.4 Zr–N (2.29 Å) and 4.8 Hf–N (2.29 Å) bonds per nm², for the two new faces together.", "The slab's two sides differ, so its energy and stress are their means, and any pair of numbers is in the order of the terminations.", "The slab is bare and stoichiometric. A learned potential (PET-OMat) chose its cut and starting positions, from which r²SCAN relaxed it, with its middle held. A reconstruction may have been missed, and no other thickness was tried.", "The values leave out spin–orbit coupling."], "caution": "Some of these results are doubtful; see the notes after them.", "structure": {"cell": {"a": 4.571}, "sites": [["Hf", "1a", 0, 0, 0], ["Zr", "3c", 0, 0.5, 0.5], ["N", "1b", 0.5, 0.5, 0.5], ["N", "3d", 0.5, 0, 0]], "relaxed_in": "r²SCAN", "starting_structure": "a calculated one from the Alexandria database", "slab": {"atoms": 24, "thickness_A": 13.7, "surface_cell": {"a": 4.57, "b": 4.57, "gamma": 90.0}}}, "values": {"mean_surface_energy_J_per_m2": 1.61, "work_function_eV": [2.0, 2.16], "mean_tensile_surface_stress_averaged_over_directions_N_per_m": 3.4, "outer_atoms_move_out_from_slab_middle_A": [{"Zr": -0.12, "N": 0.04}, {"Hf": -0.15, "Zr": -0.12, "N": 0.06}]}, "ground_state": {"method": "r²SCAN", "program": "dft", "energy_above_hull_meV_per_atom": 40, "magnetic_order": "none"}, "notes_on_the_results": {"notes": ["The final run, on a finer mesh than the relaxation's, leaves forces of up to 0.08 eV/Å, so the moves are rough.", "The remaining notes are on the crystal's structure and ground state.", "Another structure of this formula, one from Alexandria in space group R-3m, lies 7 meV per atom below the crystal."]}, "run_times": {"this_property": ["The learned potential PET-OMat, first guess at the structure, which DFT may not use (8 atoms): 8 s on 4 vCPUs (Intel Xeon).", "The learned potential PET-OMat, screening and relaxations of candidate slabs, 3 runs (at most 112 atoms): from 41 s (1 face) to 50 s (7 faces) on 16 vCPUs (AMD EPYC), summing to 2.3 min.", "r²SCAN relaxation in a fixed cell, 4 runs (cell with vacuum): from 28 s (24 atoms, 64 k-points, 5 steps) to 92 s (32 atoms, 48 k-points, 6 steps) on 16 vCPUs, summing to 4.0 min.", "r²SCAN single point, 4 runs (cell with vacuum): from 33 s (32 atoms, 108 k-points) to 88 s (40 atoms, 72 k-points) on 16 vCPUs, summing to 3.6 min.", "r²SCAN single point, 3 runs (8 atoms): from 34 s (2,160 k-points) to 95 s (2,268 k-points) on 4 vCPUs (Intel Xeon), summing to 3.1 min.", "Together these used 2.8 vCPU-hours.", "These runs were for 4 cuts of its faces together."]}}